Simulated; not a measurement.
{"formula": "Li2EuGeS4", "space_group": "I-42m", "property": "surface energy and band edges", "of": {"face": "(1 0 1)", "termination": "half a plane of Eu, with S at 0.69 Å beneath it as cut"}, "method": {"name": "r²SCAN on a slab, with HSE06 for the band edges that are marked so", "program": "our DFT code", "known_error": "Magnets with a gap are untested, and on ten faces of other crystals ionisation energies were on average 0.8 eV too low in r²SCAN and 0.4 eV off in HSE06, and up to 1.7 and 1.1 too low."}, "notes": ["The slab was started in the crystal's magnetic order, and no other was tried at the face.", "The moments are sizes, for each element's outermost atoms, however deep those lie. Each is within a sphere whose radius is about 0.4 of its atom's shortest bond, so a change in that bond at the face changes the value by that alone.", "The cut leaves half of one plane on each side, and a face that ends in a whole plane can have very different values.", "The cut breaks 12.1 Eu–S (3.07 to 3.16 Å) and 6.1 Li–S (2.45 Å) bonds per nm², for the two new faces together.", "The slab's atoms weren't shaken in DFT, so any distortion that orders the orbitals at the face may have been missed. In our tests with a U on six faces whose ions have a choice of orbitals, shaking lowered two surface energies, by 12 and 23%.", "The slab is bare and stoichiometric. A learned potential (PET-OMat) chose its cut and starting positions, from which r²SCAN relaxed it, with its middle held. A reconstruction may have been missed.", "The remaining notes are on the crystal's structure and ground state.", "r²SCAN can make the volume of a compound of divalent Eu 5% too small.", "r²SCAN puts europium's filled 4f states too high, so the real gap may be much wider than r²SCAN's.", "r²SCAN can choose the wrong magnetic order, or give one to a crystal that really has none."], "caution": "The crystal's structure or ground state is in some doubt; see the notes after the results.", "values": {"surface_energy_J_per_m2": 0.61, "ionisation_energy_eV": 2.78, "electron_affinity_eV": 2.42, "ionisation_energy_hse06_eV": 4.27, "electron_affinity_hse06_eV": 2.14, "gap_at_face_eV": 0.36, "tensile_surface_stress_averaged_over_directions_N_per_m": 0.1, "outer_atoms_move_out_from_slab_middle_A": {"Eu": -0.5}, "moment_within_spheres_of_topmost_atoms_μB": {"Eu": 6.86}, "their_moment_within_spheres_in_the_crystal_μB": {"Eu": 6.87}}, "structure": {"cell": {"a": 6.539, "c": 7.691}, "sites": [["Li", "4d", 0, 0.5, 0.25], ["Eu", "2a", 0, 0, 0], ["Ge", "2b", 0, 0, 0.5], ["S", "8i", 0.1973, 0.1973, 0.336]], "relaxed_in": "r²SCAN", "starting_structure": "a measured one from the Crystallography Open Database", "slab": {"atoms": 80, "thickness_A": 24.9, "surface_cell": {"a": 6.54, "b": 10.09, "gamma": 90.0}}}, "ground_state": {"method": "r²SCAN", "program": "our DFT code", "energy_above_hull_meV_per_atom": 0, "magnetic_order": "antiferromagnetic", "kind_of_order_is_decided_in_this_method": false}, "notes_on_the_results": {"notes": ["The band edges in HSE06 rest on its gap for the crystal, of 2.13 eV. With divalent europium this gap depends on the code: VASP's is usually about 0.3 eV narrower than our DFT code's.", "The remaining notes are on the crystal's structure and ground state.", "The magnetic order is undecided, since the lowest states are too close to rank with confidence."]}, "run_times": {"this_property": ["The learned potential PET-OMat, first guess at the structure, which DFT may not use (16 atoms): 8 s on 4 vCPUs (Intel Xeon).", "The learned potential PET-OMat, screening and relaxations of candidate slabs, 3 runs (at most 96 atoms): from 89 s (1 face) to 10 min (13 faces) on 16 vCPUs (AMD EPYC), summing to 13 min.", "Our DFT code, r²SCAN relaxation in a fixed cell, 6 runs (spin-polarised, cell with vacuum): from 61 s (48 atoms, 9 k-points, 5 steps) to 4.4 min (80 atoms, 12 k-points, 5 steps) on 16 vCPUs (AMD EPYC), summing to 11 min.", "Our DFT code, r²SCAN single point, 9 runs (spin-polarised, cell with vacuum): from 28 s (48 atoms, 6 k-points) to 3.4 min (80 atoms, 15 k-points) on 16 vCPUs (AMD EPYC), summing to 11 min.", "Our DFT code, r²SCAN single point, 3 runs (16 atoms, spin-polarised): from 36 s (128 k-points) to 51 s (120 k-points) on 4 vCPUs (AMD EPYC), summing to 2.2 min.", "Our DFT code, r²SCAN single point with band energies, 3 runs (spin-polarised, cell with vacuum): from 2.2 min (48 atoms, 20 k-points, bands at 20 k-points) to 5.4 min (80 atoms, 15 k-points, bands at 17 k-points) on 16 vCPUs (AMD EPYC), summing to 11 min.", "Our DFT code, r²SCAN single point with band energies, 2 runs (16 atoms, bands at 1 k-point, spin-polarised): 19 s (32 k-points) and 20 s (64 k-points) on 4 vCPUs (AMD EPYC).", "Our DFT code, HSE06 single point (16 atoms, 32 k-points, spin-polarised): 16 s on 16 vCPUs (AMD EPYC).", "Our DFT code, HSE06 single point, 3 runs (spin-polarised, cell with vacuum): from 4.1 min (48 atoms, 6 k-points) to 4.4 min (32 atoms, 9 k-points) on 16 vCPUs (AMD EPYC), summing to 13 min.", "Together these used 16 vCPU-hours.", "These runs were for 3 cuts of its faces together."]}}